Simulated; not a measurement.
{"formula": "AlTe", "space_group": "R3m", "property": "electric field gradients and quadrupole couplings", "method": {"name": "r²SCAN+rVV10", "program": "dft", "known_error": "In our tests on 74 crystals, 83 quadrupole couplings of various elements lay typically 10% from the measured ones, and within 25% four times in five, though small ones can be far off."}, "notes": ["The gradients are for atoms at rest. Vzz is the tensor's principal value of largest size. A coupling is the size of eQVzz/h, for the isotope's tabulated quadrupole moment Q (Stone, IAEA, INDC(NDS)-0833, 2021). A site's number counts its element's sites in the structure's order.", "Spin–orbit coupling is left out, which can move the gradients at and beside Te. In our tests it moved some heavy elements' by next to nothing, and Bi's in Bi₂Se₃ by over half.", "The remaining notes are on the crystal's structure and ground state.", "Without spin–orbit coupling, a narrow gap in r²SCAN+rVV10 of a compound of Sb, Te, Hg or Tl can be too wide as well as too narrow."], "values": {"sites": {"Al1": {"Vzz_1e21_V_per_m2": -3.36, "asymmetry": 0.0, "Vzz_axis": "along c (towards a neighbouring Al)", "isotope": "27Al", "quadrupole_coupling_size_MHz": 11.9, "highest_NQR_line_MHz": 3.57}, "Al2": {"Vzz_1e21_V_per_m2": -3.37, "asymmetry": 0.0, "Vzz_axis": "along c (towards a neighbouring Al)", "isotope": "27Al", "quadrupole_coupling_size_MHz": 11.9, "highest_NQR_line_MHz": 3.58}, "Te1": {"Vzz_1e21_V_per_m2": -13.8, "asymmetry": 0.0}, "Te2": {"Vzz_1e21_V_per_m2": -13.4, "asymmetry": 0.0}}}, "structure": {"cell": {"a": 4.082, "c": 26.024}, "sites": [["Al", "3a", 0, 0, 0], ["Al", "3a", 0, 0, 0.0985], ["Te", "3a", 0, 0, 0.2847], ["Te", "3a", 0, 0, 0.4805]], "relaxed_in": "r²SCAN+rVV10", "starting_structure": "a calculated one from the Alexandria database"}, "ground_state": {"method": "r²SCAN+rVV10", "program": "dft", "energy_above_hull_meV_per_atom": 2, "magnetic_order": "none"}, "notes_on_the_results": {"notes": ["By Löwdin's projections, Al1's p orbital along the axis of Vzz holds 0.79 electrons, and the two across it 0.55 each on average; Al2's p orbital along the axis of Vzz holds 0.79 electrons, and the two across it 0.55 each on average. These counts move charge from anions to cations, so they compare only between sites with like neighbours, and to about 0.03 electron. In our tests such counts followed large changes of a gradient, but not always those of about 10%."]}, "run_times": {"this_property": ["r²SCAN+rVV10 single point with electric field gradients (4 atoms, 392 k-points): 12 s on 4 vCPUs (AMD EPYC).", "r²SCAN+rVV10 single point (4 atoms, 392 k-points): 7 s on 4 vCPUs (AMD EPYC).", "Together these used 76 vCPU-seconds."]}}